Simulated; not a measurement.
{"formula": "BiIrSe", "space_group": "P2_13", "property": "doping limits", "method": {"name": "r²SCAN supercells of the charged native defects, at one k-point, corrected for their size, and set against HSE06's band edges", "program": "VASP 6.6.1, with our DFT code for the band edges and the permittivity, and pydefect 0.10.1 for the correction", "known_error": "Where two crystals' limits differed by 0.75 eV or more, the one with the lower value had reached the higher measured carrier density in 26 of 26 p-type pairs, mostly against three oxides, and 36 of 47 n-type ones, and in wide gaps the limits can be too hopeful by 0.7 eV or more."}, "notes": ["A limit is the Fermi level at which the first of these native defects costs nothing, and says nothing of whether a dopant dissolves or is shallow.", "The remaining notes are on the crystal's structure and ground state.", "Without spin–orbit coupling, the gap in r²SCAN of a compound of Pb, Bi or Po can be far wider than the real one, as it is in PbTe and Bi₂Te₃.", "With spin–orbit coupling a gap in r²SCAN is usually too narrow, so it needn't be nearer the real one than the gap without."], "caution": "Some of these results are doubtful; see the notes after them.", "values": {"host_band_gap_eV": 1.18, "p_type_limit_above_valence_band_eV": -0.35, "n_type_limit_below_conduction_band_eV": -0.23, "growth_for_these_limits": "the best for each doping"}, "structure": {"cell": {"a": 6.345}, "sites": [["Bi", "4a", 0.3703, 0.3703, 0.3703], ["Ir", "4a", 0.0132, 0.0132, 0.0132], ["Se", "4a", 0.6208, 0.6208, 0.6208]], "relaxed_in": "r²SCAN", "starting_structure": "a calculated one from the Materials Project"}, "ground_state": {"method": "r²SCAN", "program": "our DFT code", "energy_above_hull_meV_per_atom": 0, "magnetic_order": "none"}, "notes_on_the_results": {"notes": ["The limits are from vacancies of Bi, Ir and Se; interstitial Bi, Ir and Se; the antisites Bi on Ir, Bi on Se, Ir on Bi, Ir on Se, Se on Bi and Se on Ir. Net charges are in brackets, with any spin. The elements' usual charges are no guide here, so each is taken with its electrons paired at growing charges of both signs, up to one that is too great for it, and beyond 4 only as far as its ions' full charges lead. Unpaired electrons are tried where one of those states has a level for them. A listed state needn't be the defect's stable one anywhere in the gap, and at a high charge may include carriers that the host traps beside it. A defect that rebuilds its bonds in a way that wasn't calculated may cost less, which would make a limit too hopeful. The supercell has 48 atoms, and its images lie 11.0 Å apart. There, at one mean-value k-point, away from Γ, VASP relaxed 162 defect structures with PBEsol, and then, with r²SCAN, each defect's best at each charge that it held. A relaxation stops, often at its first step in the second functional, once it is predicted to gain under 4 meV more in the first or 8 meV in the second, and that gain is counted. One that runs out of steps may have up to 50 meV left. The size correction (after Kumagai and Oba) uses a static permittivity of 27.", "Aligned by the mean electrostatic potential, HSE06's valence-band top lies 0.25 eV below r²SCAN's, and its conduction-band bottom 0.14 eV above r²SCAN's, whose gap is 0.78 eV with the supercell's settings. These values leave out spin–orbit coupling, which narrows the ground state's gap by 0.16 eV. The chemical potentials are bounded by the crystal's competing phases, calculated in our DFT code with r²SCAN at 0 K. Any lower form of its own formula is ignored.", "p-type limit: −0.35 eV, counted from the valence-band top into the gap, and so inside the band. Only with the Fermi level there would Se on Bi (+) cost nothing. This is in the growth that favours p-type doping most, with chemical potentials, counted from the elements at 0 K, of −0.09 eV for Bi, 0.00 eV for Ir and −0.88 eV for Se, in equilibrium with elemental Ir and solid IrBi₂ from the Materials Project.", "In that growth, with the Fermi level at the valence-band top, the formation energies, in the order in which the donors would pin it, are 0.35 eV for Se on Bi (+), 2.71 eV for Bi on Ir (5+, spin 1/2), 2.39 eV for Bi on Ir (4+, spin 1), 2.40 eV for Se on Ir (4+, spin 1/2), 3.52 eV for Ir on Se (5+), 2.14 eV for Bi on Ir (3+, spin 1/2), 2.17 eV for Se on Ir (3+), 3.17 eV for interstitial Ir (4+, spin 1/2), 2.53 eV for the Ir vacancy (3+), 1.80 eV for Bi on Ir (2+), 3.64 eV for Ir on Bi (4+), 2.85 eV for Ir on Se (3+), 2.88 eV for Ir on Bi (3+, spin 1/2), 2.97 eV for interstitial Ir (3+), 2.01 eV for Se on Ir (2+, spin 1/2), 2.02 eV for Ir on Se (2+, spin 1/2), 5.36 eV for interstitial Bi (5+), 4.56 eV for interstitial Se (4+), 3.49 eV for the Bi vacancy (3+), 2.41 eV for Ir on Bi (2+), 4.96 eV for interstitial Bi (4+, spin 1/2), 2.58 eV for the Ir vacancy (2+, spin 1/2), 4.40 eV for interstitial Se (3+, spin 1/2), 4.68 eV for interstitial Bi (3+), 3.23 eV for interstitial Ir (2+, spin 1/2), 3.34 eV for the Bi vacancy (2+, spin 1/2), 1.80 eV for Ir on Se (+, spin 1), 1.95 eV for Se on Ir (+), 4.29 eV for interstitial Se (2+), 2.38 eV for Ir on Bi (+, spin 1/2), 2.49 eV for Bi on Ir (+, spin 1/2), 2.67 eV for the Ir vacancy (+, spin 1), 5.58 eV for interstitial Bi (2+, spin 1/2), 3.27 eV for the Bi vacancy (+), 3.66 eV for interstitial Ir (+) and 6.35 eV for interstitial Bi (+). Where a defect costs more at a greater charge, by these energies it never takes that charge with the Fermi level in the gap. Se on Bi (+) has 3 Ir at 2.56 Å and 1 Se at 2.69 Å, where Bi had 3 Ir at 2.70 Å and 1 Se at 2.75 Å.", "n-type limit: −0.23 eV, counted from the conduction-band bottom into the gap, and so inside the band. Only with the Fermi level there would the Ir vacancy (3−) cost nothing. By HSE06's edges that is too near the edge to tell whether n-type doping is hindered. This is in the same growth.", "In that growth, with the Fermi level at the conduction-band bottom, the formation energies, in the order in which the acceptors would pin it, are 0.70 eV for the Ir vacancy (3−), 0.37 eV for Bi on Se (−), 1.05 eV for the Ir vacancy (2−, spin 1/2), 5.15 eV for the Bi vacancy (5−), 4.35 eV for the Bi vacancy (4−, spin 1/2), 3.84 eV for the Bi vacancy (3−, spin 1), 2.56 eV for the Se vacancy (2−), 1.53 eV for Ir on Se (−), 1.53 eV for Se on Bi (−), 3.34 eV for the Bi vacancy (2−, spin 1/2), 1.77 eV for the Ir vacancy (−, spin 1), 2.78 eV for Ir on Bi (−, spin 1/2), 3.64 eV for the Bi vacancy (−, spin 1) and 4.15 eV for interstitial Ir (−). Where a defect costs more at a greater charge, by these energies it never takes that charge with the Fermi level in the gap. Around the Ir vacancy (3−), its 3 nearest Se (at first 2.57 Å away) move about 0.05 Å outwards, and its 3 nearest Bi (at first 2.70 Å away) move about 0.15 Å inwards.", "The Se vacancy (2+), the Se vacancy (+), Bi on Se (+), Ir on Se (4+), Se on Bi (3+) and Se on Bi (2+) are left out, since each doesn't hold that charge here, and takes electrons from the valence band or from distant atoms. The Se vacancy (4−), the Se vacancy (−), the Se vacancy (3−), interstitial Bi (−), interstitial Ir (3−), interstitial Ir (2−), interstitial Se (2−), interstitial Se (−), Bi on Ir (2−), Bi on Ir (−), Bi on Se (3−), Bi on Se (2−), Ir on Bi (2−), Ir on Se (3−), Ir on Se (2−), Se on Bi (3−), Se on Bi (2−) and Se on Ir (−) are left out, since each doesn't hold that charge here, and gives electrons to the conduction band or to distant atoms. Whether a defect holds a charge was tested only in PBEsol or r²SCAN, so a state that is left out might be held with the Fermi level between r²SCAN's band edge and HSE06's. Both limits lie beyond r²SCAN's own band edges, so such a state could pin the Fermi level sooner. A hole or an electron in a wide orbital that is made of a band's own states is taken to move with that band's edge from r²SCAN to HSE06. The formation energies above include that change, which is 0.50 eV for the Bi vacancy (3+), 0.25 eV for the Bi vacancy (2+, spin 1/2), 0.75 eV for the Ir vacancy (+, spin 1), 1.00 eV for the Ir vacancy (3+), 1.00 eV for the Ir vacancy (2+, spin 1/2), 0.29 eV for interstitial Bi (+), 0.50 eV for interstitial Bi (5+), 0.14 eV for interstitial Bi (2+, spin 1/2), 0.25 eV for interstitial Bi (4+, spin 1/2), 0.25 eV for interstitial Ir (4+, spin 1/2), 0.50 eV for interstitial Se (4+), 0.25 eV for interstitial Se (3+, spin 1/2), 0.75 eV for Bi on Ir (4+, spin 1), 0.50 eV for Bi on Ir (3+, spin 1/2), 0.25 eV for Bi on Ir (+, spin 1/2), 1.00 eV for Bi on Ir (5+, spin 1/2), 1.00 eV for Ir on Bi (4+), 0.50 eV for Ir on Bi (3+, spin 1/2), 1.00 eV for Ir on Se (3+), 1.00 eV for Ir on Se (5+), 0.25 eV for Ir on Se (2+, spin 1/2), 0.50 eV for Se on Ir (3+), 0.25 eV for Se on Ir (2+, spin 1/2), 0.75 eV for Se on Ir (4+, spin 1/2), 0.14 eV for the Bi vacancy (−, spin 1), 0.43 eV for the Bi vacancy (3−, spin 1), 0.87 eV for the Bi vacancy (5−), 0.14 eV for the Bi vacancy (2−, spin 1/2), 0.58 eV for the Bi vacancy (4−, spin 1/2), 0.25 eV for the Ir vacancy (−, spin 1), 0.29 eV for the Se vacancy (2−), 0.29 eV for interstitial Ir (−), 0.14 eV for Ir on Bi (−, spin 1/2) and 0.29 eV for Se on Bi (−)."]}, "run_times": {"this_property": ["Our DFT code, HSE06 single point with band energies (12 atoms, 54 k-points, bands at 4 k-points): 85 s on 16 vCPUs (AMD EPYC).", "Our DFT code, HSE06 single point (12 atoms, 54 k-points): 32 s on 16 vCPUs (AMD EPYC).", "Our DFT code, r²SCAN single point with band energies (12 atoms, 5×5×5 k-mesh, bands at 4 k-points): 17 s on 4 vCPUs (AMD EPYC).", "Our DFT code, r²SCAN DFPT Γ-point phonons, permittivity and Born charges with their ground state (12 atoms, 5×5×5 k-mesh, further k-points of its own for the field's response): 78 s on 16 vCPUs (AMD EPYC).", "pydefect, finite-size charge corrections, 227 runs: 2 to 4 s each on 4 vCPUs, summing to 11 min.", "Its runs, timed or not, include those on the perfect crystal, and any on an element, but not those behind its hull of competing phases."]}}